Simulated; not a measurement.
{"formula": "Sr2CoGe2", "space_group": "C2/m", "property": "orbital make-up of the electronic states", "method": {"name": "r²SCAN, with Löwdin's projections of the states", "program": "our DFT code", "known_error": "In our tests on 61 crystals, our DFT code and VASP agreed within 0.05 eV on a centre and 1 point on a share nine times in ten, but another choice of orbitals often changes a share by 10 to 60% of itself, and typically moves a centre by 0.1 eV, or by 0.3 for an early metal's d and 0.7 for a metal's p."}, "notes": ["Our DFT code projects the states on free atoms' orbitals, made orthogonal by Löwdin's method, and our own script averages over energy, so counts and shares are approximate.", "A shell's centre is the mean energy of the middle 80% of its filled states, over all its element's atoms, and its marks are the means around their 10% and 90% points. Its count includes its share of the bonds, so a formally empty shell has one too.", "Energies are from the Fermi level, and states are counted down to −12 eV, or −17 for Ge 4s and Ge 4p. A shell may have gaps between its marks, so its centre is a mean and needn't be a level. Weight in a distant band can pull a mark far out, and the centre too.", "Densities of states are of both spins, and are converged to about 5%, except beside narrow peaks and in dips. Those at the Fermi level are averaged over about 0.1 eV, so beside a steep edge they take in its tail.", "The rest of the states lies in shells that aren't named, such as most elements' outer s, or in no orbital, as between the atoms. Most metals' empty p shells aren't projected on, so their neighbours' counts and shares take in part of that weight.", "The empty d shell of Sr is projected on for the shares, and not for the counts.", "The d shell of Sr is wide enough to take in part of the neighbours' states, so its weight at the Fermi level can be too high.", "The remaining notes are on the crystal's structure and ground state.", "r²SCAN puts the magnetic metals Cr, Fe and Co too low in energy beside many of their compounds, so one that has been made can seem unstable, most of all where that element is among its competing phases.", "r²SCAN can give a metal moments that are too large, or that the real one lacks, and can choose the wrong order."], "caution": "The crystal's structure or ground state is in some doubt; see the notes after the results.", "structure": {"cell": {"a": 11.869, "b": 4.412, "c": 10.886, "beta": 120.61}, "sites": [["Sr", "4i", 0.0015, 0, 0.1649], ["Sr", "4i", 0.1813, 0, 0.6023], ["Co", "4i", 0.2866, 0, 0.1277], ["Ge", "4i", 0.3219, 0, 0.9313], ["Ge", "4i", 0.4963, 0, 0.3692]], "relaxed_in": "r²SCAN", "starting_structure": "a calculated one from the Alexandria database"}, "values": {"filled_shells": {"Co 3d": {"electrons_per_atom": 7.8, "centre_eV": -2.21, "lower_mark_eV": -3.5, "upper_mark_eV": -0.6}, "Ge 4s": {"electrons_per_atom": 1.7, "centre_eV": -8.23, "lower_mark_eV": -9.3, "upper_mark_eV": -5.1}, "Ge 4p": {"electrons_per_atom": 3.6, "centre_eV": -2.01, "lower_mark_eV": -3.9, "upper_mark_eV": -0.6}}, "states_at_the_fermi_level_per_eV_per_atom": 0.31, "mean_states_per_eV_per_atom_in_ranges_from_the_fermi_level": {"−1.5 to 0 eV": 0.79, "−0.3 to 0 eV": 0.44, "0 to 0.3 eV": 0.4, "0 to 1.5 eV": 0.61}, "shares_at_the_fermi_level_percent": {"Co 3d": 36, "Ge 4p": 30, "Sr 4d": 26, "Ge 4s": 2, "the rest": 6}, "states_at_the_fermi_level_per_eV_per_atom_of_its_element": {"Sr 4d": 0.2, "Co 3d": 0.55, "Ge 4s": 0.014, "Ge 4p": 0.23}}, "ground_state": {"method": "r²SCAN", "program": "our DFT code", "energy_above_hull_meV_per_atom": 153, "magnetic_order": "antiferromagnetic"}, "notes_on_the_results": {"notes": ["Within 1.5 eV of the Fermi level the density of states, per eV and atom and averaged over about 0.1 eV, is highest (1.00) at −0.85 eV. Within 1.5 eV of the Fermi level it is lowest (0.30) at +0.05 eV.", "The remaining notes are on the crystal's structure and ground state.", "A non-collinear magnetic order, of which none was calculated, is likely to be lower.", "In its magnetic order, a distortion strains the crystal by up to 0.5% and shifts atoms by up to 0.05 Å, which is averaged out in the structure that is given."]}, "run_times": {"this_property": ["Our DFT code, r²SCAN single point with density of states, 2 runs (20 atoms, 120 k-points, 616-point k-mesh for the density of states, spin-polarised): 3.2 to 5.1 min each on 16 vCPUs.", "Of these, the runs added for the analysis of the shells (methods run: r²SCAN) used 81 vCPU-minutes.", "Of these, the runs added for the analysis of the Fermi level (methods run: r²SCAN) used 51 vCPU-minutes.", "A calculation may also rest on runs that weren't added for it."]}}